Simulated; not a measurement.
{"film": "Pt", "face": "Pt(111)", "precursor": "PtF6", "co_reactants": ["B2H6"], "about": "A calculated cycle of thermal atomic layer deposition (ALD), in growth on one face of the film itself, so it says nothing of nucleation on another material. Its values are calculated, and use a measurement only where they say so. The precursor and the process may never have been tried, and volatility wasn't calculated. * marks an adsorbed species, (g) a gas and (s) a solid. Formulas show which atoms are joined, and no multiple bonds.", "caveat": "In rev-vdW-DF2's tests of this slab with Cl, CO and an adatom, a finer k-mesh than the energies' moved an energy of adsorption by up to 0.02 eV (1.5%), a wider cell (where the site was the same) by 0.03 eV (1.7%), and more held layers by 0.04 eV (2.7%), where the percentages are of those energies' mean size.", "series": ["Thermal ALD on Pt(111) with B2H6, in which the metal's precursor changes", "Thermal ALD on Pt(111) from PtF6, in which the co-reactant changes", "Thermal ALD from PtF6 and B2H6, in which the film or its face changes"], "conditions": "PtF6 at 10 Pa for 2 s, then B2H6 at 100 Pa for 10 s, each followed by 5 s in vacuum. Single BH3 units are in equilibrium with larger molecules, which are taken to land as such units with no barrier.", "method": {"slab": "The slab was cut from the crystal at rev-vdW-DF2's lattice (a = 3.954 Å), and is 6.8 Å thick, with its lowest 50% of atoms held.", "dft": "Plane-wave PAW DFT in our DFT code. Each adsorbed fragment and each step was calculated alone on a slab about 11 to 14 Å wide. Learned potentials proposed poses and paths, and rev-vdW-DF2 gave the structures and the adsorbates' harmonic vibrations. r²SCAN+rVV10, optB88-vdW and RPBE are single points on those. optB88-vdW is close kin to rev-vdW-DF2, so their agreement shows little. RPBE has no dispersion, and can leave a molecule unbound on those structures, which acts as a false barrier to its landing, so its kinetics means little for bulky precursors.", "network": "The steps were listed by rule: the loss of each ligand, the scissions of small fragments, chosen transfers of H and of ligands, and the ways to volatile products. A step outside that list may be faster. A metal complex or silane that any of our cycles doses is taken only in the pose in which it lands, even where a step makes it on the face. Some have a form that is lower by 0.2 to about 2 eV, so such a step can be far too slow.", "rates": "Harmonic transition-state theory, on the adsorbates' own modes less a saddle's lowest, with those under 50 cm⁻¹ raised to that, and ideal gases with their full entropy. There's no tunnelling, and equivalent paths count once. Diffusion and a molecule's landing in its adsorbed state are assumed to have no barrier. An atom joins or leaves a solid, with no barrier, as a bare adatom. On a flat face a lone one usually lies well above the solid, so the last ligand may leave more easily at a real step or island. A metal atom can also do so with one of the face's O, as at a kink, and in a further run with one halogen. Either can give etching, which may or may not be real. Where DFT's layers of a compound film's own elements, or of Al or Zn, gather into islands, atoms also pass straight between those and the solids, which can speed etching as well as growth, though a step's values are a lone adatom's. Other atoms first have to leave theirs.", "simulation": "Our own mean-field rate equations, with 15 sites a nm² and nothing fitted to measurements, ran from the clean face for up to 100 cycles. Residues can go on building up for thousands, so even a growth that isn't marked as still changing may later fall, or stop. By-products never return, one with a metal, Si or B but no C or H leaves no faster than its vapour pressure in that functional allows (where it isn't also a reactant, and the calculated solids and 100 Pa of O2 can make it up; RPBE's is often many powers of ten above the others', and can give false etching), and the face keeps its structure. In a cycle, residues stay on top and block the face, and a solid that their chemical potentials favour is only noted. The precursor was also run by itself, on the steps that all its cycles on this face share, and once more with its metal's carbides, nitrides, oxides and phosphides free to grow and one atomic layer of the film within reach. Any carbon of its own can also become graphite, with no barrier, in a third such run, and in no other. In those three its own O, and its N except on a nitride, are crowded as its other fragments are. No other solid has a surface of its own, so the model can miss the growth of an oxide that ends a real window. The cycles ended sooner only where they repeated exactly, or were very slow to integrate. Any others are marked as still changing if their deposit varied by over 5% plus 0.005 atoms a nm² in the last 30, unless they swing. A swing's mean can depend on the time steps. Si or B that nothing takes up stays adsorbed, so its dose limits itself by assumption. Bare foreign adatoms that are under 1e-20 a site name no solid, unless the face also holds islands of them, or bare carbon chains.", "crowding": "A fragment's binding weakens as in DFT's layers of it, or of one with the same two or more atoms other than H, and steeply beyond the densest, which a small cell can make too sharp for a large ligand. Any other, and NH3, is raised by the layer's spreading pressure times its van der Waals footprint, and if it's volatile by at most its binding. Any attraction in DFT's layers is left out, unless single atoms gather into islands. A gas with a calculated vapour pressure counts as volatile above 1e-4 Pa, a sharp switch that can itself start or stop the growth. Only this cycle's own layers lend their curves, so another cycle on this face may crowd the same fragment differently. A molecule that may lie on top of the layer takes almost no room, so one that evaporates slowly can pile up past a layer. A metal complex's saddle is raised as its reactants are, and any other by the mean of its two sides. There are no hydrogen bonds between unlike species, so NH3 and H2O are hindered too much. In 5678 of our rev-vdW-DF2 calculations of a fragment or a saddle in a layer of another, made after this rule was chosen, the mean rise was 0.52 eV, and 0.80 eV by this rule, whose mean error was 0.50 eV (77% of the rises' mean size). 40% of those layers were of O, CO, Cl or F, and 75% on pure metals. A full layer can jam, since a step's products need their whole size in it, which can give a false lack of growth. Growth can be very sensitive to those sizes: making one residue 7% smaller cut one cycle's a hundredfold, and giving fragments that differ only in H their own sizes, in place of one, moved some onsets by over 200 K, in several functionals alike. The model also assumes that H crowds only H, that bare metal atoms crowd only each other, that a co-reactant's own O, N, halogen, Si, B, Al or Zn species crowd only each other (but for O beside a halide or oxide precursor), and that all the rest crowd each other. In DFT's layers those groups do crowd each other. The assumption stands in for a real layer's defects and for reactions on top of it, so the groups' amounts can add up to more than a real face holds. One further run has a single group. B with one or two H or halogens and no layer of its own is assumed to be crowded as B is, since by its footprint a full layer of B could never leave."}, "checks_against_measurements": ["This model missed our pass mark against published processes (70% of each outcome right, and temperatures within 50 K, better than guessing their median and 75% in order). So did an earlier version, whose cases guided its changes. It ran at its own doses, on flat faces, and is fitted to no case, but wasn't built blind to any. Growth counted, self-limited or not, at any temperature that the paper tried, unless one foreign solid stayed favoured. The figures are rev-vdW-DF2's. Its new cases are too few for a pass. Of 6 processes that grew the metal, it grew it in 3, but all of those are just old cases with one more dose. In 6 that grew an oxide or a nitride, it grew no metal, but nothing else either. For 7 precursors, its temperatures of decomposition were a mean 219 K from the published ones (42% of the absolute temperature; +162 K with its sign), or 120 K (23%; +40 K) if their carbon can become graphite, against 85 K for guessing their median. Many of the published ones are only upper bounds, and one is disputed. On the old cases, which are no test of the changes, it grew the metal in 19 of the 24 that did (RPBE in 4, and rev-vdW-DF2 in 2 if every adsorbate crowds every other), and wrongly in 3 of the 11 that didn't. It was off by 78 K (16%; +58 K) in 18 lowest reported temperatures of growth, against 47 K for guessing, and by 267 K (50%; +255 K) in 8 of decomposition, or 126 K (24%; +37 K) with graphite, against 86 K. Temperatures outside 50 to 650 °C count as those ends, and without graphite 9 of the 15 precursors didn't decompose below 650 °C. Most of the processes that grew the metal burn the ligands of Ru, Rh or Ir, and none confirms the model's growth from a chloride, or of a silicide or an aluminide.", "The model also missed our pass mark on published processes for Co, Cu, Ni, Pt, W and four nitrides, with no silicide or aluminide among them. They were listed beforehand, but the model was then changed after runs on closely related cycles, and a few weren't calculated. In rev-vdW-DF2 it grew the metal in 13 of 15 that did (7 if every adsorbate crowds every other, and 4 in RPBE), though two of those were only a Cu precursor's own decomposition. The count stayed at 13 until more of nitrogen's steps were added, which made it 14, but that came after these results had been seen, so the gain is no test. It grew the metal in just 2 of 12 more that had been set aside as poorer tests. It grew a conducting nitride in 2 of 10 that did, and only from 450 °C. Of 28 that gave an oxide, another nitride or nothing, it wrongly grew the conductor in 11 (4 with that crowding), and nothing in 14. With O₂ or O₃ as the only co-reactant, all 12 processes of Co, Cu, Ni and W really gave oxides, but it gave the metal in 7. It was off by a mean 122 K (23% of the absolute temperature; +89 K with its sign) in 11 lowest reported temperatures of growth, most of all on the nitrides, against 79 K for guessing their median. In 11 temperatures of decomposition, many only bounds and none on Cu or Ni, it was off by 264 K (51%; +264 K), or 135 K (26%; +84 K) with graphite, against 66 K. Those figures count as 650 °C the 2 that didn't grow below that, and the 7 that didn't decompose (1 with graphite).", "Against the tabulated enthalpies of 26 whole reactions of 12 precursors (halides, carbonyls and RuO₄), for each molecule of precursor, the mean absolute error was 1.57 eV (47% of the mean size) in rev-vdW-DF2, 1.59 (47%) in r²SCAN+rVV10, 1.94 (57%) in optB88-vdW and 1.76 (52%) in RPBE. Every one was too far uphill in every method, so the methods' spread doesn't show this error. VASP repeated three of them in all but RPBE, and was a further 0.05 to 0.36 eV uphill (2% to 13% of the error). In rev-vdW-DF2, 93 differences between them of over 0.3 eV (5.1 on average) were 15% off, and 95% had the right sign. So rev-vdW-DF2 missed our pass mark (0.5 eV and 15%). For 3 that burn two precursors' ligands, the mean absolute error was 5.53 eV (8.9% of the mean size) in rev-vdW-DF2, 4.46 (7.1%) in r²SCAN+rVV10, 5.67 (9.1%) in optB88-vdW and 4.88 (7.8%) in RPBE. So rev-vdW-DF2 missed our pass mark (the same).", "Against 15 barriers of small molecules on Ru, Rh, Ir and NiAl, derived from measurements (three are those of functionals that match molecular beams, one of them RPBE), the mean absolute error was 0.41 eV (46% of the mean size) in rev-vdW-DF2, 0.50 (55%) in r²SCAN+rVV10, 0.35 (39%) in optB88-vdW and 0.16 (18%) in RPBE. On average rev-vdW-DF2 put the 7 from the gas 0.56 eV (77%) too low, the 5 splittings on the surface 0.29 eV (31%) too low and the 3 recombinations 0.28 eV (22%) too high. In rev-vdW-DF2, 29 differences between them of over 0.2 eV (0.87 on average) were 58% off, and 86% had the right sign. So rev-vdW-DF2 missed our pass mark (0.2 eV and 25%, with differences under 50% off and 85% right in sign). RPBE met it. Trends between faces are barely tested. No measured case had a halogen, a precursor or a large ligand, or was on Mo or a silicide.", "Against 9 binding energies of H, O and small molecules on Ru, Rh and Ir, derived from measurements, the mean absolute error was 0.33 eV (29% of the mean size) in rev-vdW-DF2, 0.49 (43%) in r²SCAN+rVV10, 0.33 (29%) in optB88-vdW and 0.29 (25%) in RPBE. In rev-vdW-DF2, all of them were too strong. RPBE's error is mostly that of NH₃ and two alkanes, which it binds too weakly or not at all. In rev-vdW-DF2, 7 differences between them of over 0.2 eV (0.61 on average) were 25% off, and 100% had the right sign. So rev-vdW-DF2 missed our pass mark (0.2 eV and 25%, with differences under 50% off and 85% right in sign). Trends between faces are barely tested. No measured case had a halogen, a precursor or a large ligand, or was on Mo or a compound."], "this_network": {"fragments": 22, "steps": {"with a saddle": 16, "with no saddle on their lowest proposed path": 3, "with an estimated top": 6, "dropped, since a fragment of theirs falls apart by itself": 1, "left out for want of a value": 2}, "layers": 4, "left_out": ["PtF6* + BH2* → PtF5* + BH2F*", "BHF* → BH* + F*"]}, "how_steps_are_given": "Each functional's list is the reaction energy and the barrier (electronic, in eV), and log10 of the rate constant per second at 200, 300 and 400 °C. All are for the bare face, and count from reactants that lie apart, so crowding changes them. A rate is the constant times each reactant's coverage, and a landing's is for one site at its dose's pressure. The bonds and the prefactor are rev-vdW-DF2's, and the prefactor goes with the electronic barrier at 300 °C. The lists of fastest steps rank only scissions, chosen transfers and desorption, and not additions or most other reverse steps, which may be faster.", "cycle": {"simulation": "rev-vdW-DF2's at 325 °C", "outcome": "self-limited growth", "its last cycle's balance for each Pt atom, to two figures, without traces but with side reactions, which an endless supply of gas can make huge": "14 PtF6(g) + 2.5 B2H6(g) + 4.3 BH3(g) → Pt(s) + 13 PtF4(g) + 9.2 BF3(g) + 0.082 BHF2(g) + 0.1 BH2F(g) + 12 H2(g) + 3.4 HF(g)", "route": "One closed route along that cycle's net flows, for one unit of Pt. Others run beside it, so its net reaction needn't be the balance.", "net": {"reaction": "PtF6(g) + 1/2 B2H6(g) → Pt(s) + BF3(g) + 3 HF(g)", "electronic energy, and free energy at 200, 300 and 400 °C with each gas at 1 bar, in eV": {"rev-vdW-DF2": [-11.71, -13.27, -13.6, -13.94], "r²SCAN+rVV10": [-12.0, -13.56, -13.89, -14.22], "optB88-vdW": [-11.53, -13.09, -13.42, -13.76], "RPBE": [-11.4, -12.96, -13.3, -13.63]}, "agreement": "The functionals agree on the sign at 300 °C, where they differ by up to 0.59 eV, or 4% of its mean size.", "by_other_methods": {"about": "Enthalpy at 298 K, partly from measurement. The gases and the solid's free atoms are in each method, in Gaussians, with rev-vdW-DF2's vibrations. The atoms condense by their elements' measured enthalpies of sublimation (CRC Handbook, 2000), and a compound forms from its elements in rev-vdW-DF2. It has no spin–orbit coupling, whose lowering of a heavy atom would put deposition further downhill. No rate or simulation uses it. Against the tabulated enthalpies of 12 reductions of gaseous halides and oxides by H₂, the mean absolute error was 0.46 eV (20% of the mean size) in ωB97M-V, 0.55 (23%) in ωB97M(2) and 0.35 (15%) in CCSD(T). So ωB97M-V missed our pass mark (0.5 eV and 15%). On the 26 reactions by which the slabs' methods were checked, the mean absolute error was 0.72 eV (21% of the mean size) in ωB97M-V, 0.85 (25%) in ωB97M(2) and 0.32 (9.4%) in CCSD(T). On the 3 that burn ligands, the mean absolute error was 1.68 eV (2.7% of the mean size) in ωB97M-V, 1.68 (2.7%) in ωB97M(2) and 0.32 (2.1%) in CCSD(T) (on the 1 that gave a value). No scored case had Rh or Ir.", "enthalpy_at_25_°C_eV": {"CCSD(T)": -14.91, "ωB97M-V": -14.66, "ωB97M(2)": -14.1}}}, "doses": [{"dose": "PtF6", "sum": "PtF6(g) + B* → PtF3* + BF3(g)", "steps": [{"step": "PtF6(g) → PtF6*", "rev-vdW-DF2": [-3.24, 0.0, 3.7, 3.6, 3.6], "r²SCAN+rVV10": [-4.02, 0.0, 3.7, 3.6, 3.6], "optB88-vdW": [-3.43, 0.0, 3.7, 3.6, 3.6], "RPBE": [-2.19, 0.0, 3.7, 3.6, 3.6]}, {"step": "PtF6* + B* → PtF5* + BF*", "rev-vdW-DF2": [-2.98, 0.4, 8.5, 9.2, 9.8], "r²SCAN+rVV10": [-2.97, 0.51, 7.3, 8.2, 8.9], "optB88-vdW": [-2.99, 0.37, 8.8, 9.5, 9.9], "RPBE": [-2.82, 0.35, 9.0, 9.6, 10.1], "bonds_at_the_saddle": "Pt–F 2.01 Å, F–B 2.23 Å", "log10_prefactor": 12.7}, {"step": "PtF5* → PtF4* + F*", "rev-vdW-DF2": [-0.47, 0.52, 7.6, 8.5, 9.2], "r²SCAN+rVV10": [-0.53, 0.6, 6.8, 7.9, 8.6], "optB88-vdW": [-0.47, 0.52, 7.6, 8.6, 9.2], "RPBE": [-0.43, 0.59, 6.8, 7.9, 8.7], "bonds_at_the_saddle": "Pt–F 2.41 Å", "log10_prefactor": 13.1}, {"step": "PtF4* → PtF3* + F*", "rev-vdW-DF2": [-0.02, 0.63, 6.2, 7.3, 8.2], "r²SCAN+rVV10": [0.02, 0.65, 6.0, 7.2, 8.0], "optB88-vdW": [0.05, 0.69, 5.6, 6.9, 7.8], "RPBE": [-0.09, 0.68, 5.6, 6.9, 7.8], "bonds_at_the_saddle": "Pt–F 2.40 Å", "log10_prefactor": 12.9}, {"step": "BF* + F* → BF2*", "rev-vdW-DF2": [-1.1, 0.26, 9.9, 10.4, 10.7], "r²SCAN+rVV10": [-1.02, 0.28, 9.6, 10.2, 10.5], "optB88-vdW": [-1.18, 0.23, 10.2, 10.6, 11.0], "RPBE": [-1.16, 0.31, 9.4, 9.9, 10.4], "bonds_at_the_saddle": "F–B 2.36 Å", "log10_prefactor": 12.7}, {"step": "BF2* + F* → BF3*", "rev-vdW-DF2": [-1.27, 0.13, 10.9, 11.1, 11.2], "r²SCAN+rVV10": [-1.15, 0.12, 10.9, 11.1, 11.3], "optB88-vdW": [-1.3, 0.14, 10.7, 11.0, 11.1], "RPBE": [-1.49, 0.2, 10.1, 10.5, 10.7], "bonds_at_the_saddle": "F–B 4.06 Å", "log10_prefactor": 12.2}, {"step": "BF3* → BF3(g)", "rev-vdW-DF2": [0.2, 0.2, 12.8, 13.0, 13.1], "r²SCAN+rVV10": [0.32, 0.32, 11.5, 11.9, 12.2], "optB88-vdW": [0.28, 0.28, 12.0, 12.4, 12.5], "RPBE": [-0.11, 0.0, 13.0, 13.1, 13.1], "log10_prefactor": 14.8}]}, {"dose": "B2H6", "sum": "PtF3* + 1/2 B2H6(g) → Pt(s) + 3 HF(g) + B*", "steps": [{"step": "PtF3* → PtF2* + F*", "rev-vdW-DF2": [0.32, 0.92, 3.0, 4.7, 5.9], "r²SCAN+rVV10": [0.26, 0.87, 3.6, 5.2, 6.3], "optB88-vdW": [0.32, 0.91, 3.2, 4.8, 6.0], "RPBE": [0.42, 1.13, 0.8, 2.9, 4.3], "bonds_at_the_saddle": "Pt–F 2.33 Å", "log10_prefactor": 12.8}, {"step": "PtF2* → PtF* + F*", "rev-vdW-DF2": [-0.01, 0.28, 10.3, 10.8, 11.2], "r²SCAN+rVV10": [0.13, 0.45, 8.5, 9.3, 9.9], "optB88-vdW": [0.04, 0.3, 10.1, 10.7, 11.1], "RPBE": [-0.24, 0.06, 12.6, 12.7, 12.8], "bonds_at_the_saddle": "Pt–F 2.04 Å", "log10_prefactor": 13.3}, {"step": "B2H6(g) → 2 BH3*", "times": "1/2", "rev-vdW-DF2": [-2.72, 0.0, 5.2, 5.1, 5.1], "r²SCAN+rVV10": [-3.49, 0.0, 5.2, 5.1, 5.1], "optB88-vdW": [-2.23, 0.0, 5.2, 5.1, 5.1], "RPBE": [-1.44, 0.0, 5.2, 5.1, 5.1]}, {"step": "BH3* → BH2* + H*", "note": "In DFT further bonds parted beyond its top.", "rev-vdW-DF2": [-0.15, 0.01, 12.9, 13.0, 13.0], "r²SCAN+rVV10": [-0.21, 0.03, 12.7, 12.8, 12.9], "optB88-vdW": [-0.13, 0.0, 13.0, 13.1, 13.1], "RPBE": [-0.12, 0.0, 13.0, 13.1, 13.1], "bonds_at_the_saddle": "B–H 1.38 Å", "log10_prefactor": 13.1}, {"step": "BH2* → BH* + H*", "note": "Its lowest proposed path had no saddle. Any further barrier is the height of a pose on that path over the lowest one.", "rev-vdW-DF2": [-0.72, 0.0, 13.0, 13.1, 13.1], "r²SCAN+rVV10": [-0.69, 0.0, 13.0, 13.1, 13.1], "optB88-vdW": [-0.78, 0.0, 13.0, 13.1, 13.1], "RPBE": [-0.81, 0.0, 13.0, 13.1, 13.1], "log10_prefactor": 13.1}, {"step": "BH* → B* + H*", "rev-vdW-DF2": [0.28, 0.56, 7.5, 8.5, 9.1], "r²SCAN+rVV10": [0.11, 0.39, 9.3, 9.9, 10.4], "optB88-vdW": [0.41, 0.67, 6.3, 7.5, 8.3], "RPBE": [0.46, 0.73, 5.6, 6.9, 7.8], "bonds_at_the_saddle": "B–H 1.69 Å", "log10_prefactor": 13.4}, {"step": "PtF* + H* → Pt* + HF*", "note": "Its top is the highest of several saddles.", "rev-vdW-DF2": [0.43, 0.51, 6.8, 7.7, 8.4], "r²SCAN+rVV10": [0.52, 0.56, 6.2, 7.2, 8.0], "optB88-vdW": [0.38, 0.44, 7.4, 8.3, 8.8], "RPBE": [0.33, 0.6, 5.8, 6.9, 7.7], "bonds_at_the_saddle": "Pt–F 2.07 Å, F–H 1.43 Å", "log10_prefactor": 12.2}, {"step": "F* + H* → HF*", "times": "2", "rev-vdW-DF2": [-0.49, 0.27, 9.8, 10.3, 10.7], "r²SCAN+rVV10": [-0.3, 0.38, 8.5, 9.3, 9.8], "optB88-vdW": [-0.53, 0.24, 10.1, 10.5, 10.8], "RPBE": [-0.74, 0.28, 9.7, 10.2, 10.6], "bonds_at_the_saddle": "F–H 1.50 Å", "log10_prefactor": 12.6}, {"step": "HF* → HF(g)", "times": "3", "rev-vdW-DF2": [0.17, 0.17, 11.4, 11.6, 11.7], "r²SCAN+rVV10": [0.24, 0.24, 10.7, 11.0, 11.2], "optB88-vdW": [0.19, 0.19, 11.2, 11.4, 11.5], "RPBE": [0.03, 0.03, 12.9, 12.9, 12.8], "log10_prefactor": 13.1}, {"step": "Pt* → Pt(s)", "reaction_energy_eV": {"rev-vdW-DF2": -1.16, "r²SCAN+rVV10": -1.13, "optB88-vdW": -1.11, "RPBE": -1.03}}]}]}, "competing_reactions": {"fastest_steps_of_each_reactant_and_ligand": {"PtF6*": [{"step": "PtF6* + B* → PtF5* + BF*", "values": "as above"}, {"step": "PtF6* + H* → PtF5* + HF*", "note": "Its top isn't a converged saddle, but is held where a learned potential's was.", "rev-vdW-DF2": [-0.76, 0.47, 8.3, 9.1, 9.7], "r²SCAN+rVV10": [-0.64, 0.62, 6.7, 7.8, 8.6], "optB88-vdW": [-0.78, 0.45, 8.5, 9.3, 9.9], "RPBE": [-0.73, 0.44, 8.6, 9.4, 9.9], "log10_prefactor": 13.3}, {"step": "PtF6* → PtF5* + F*", "rev-vdW-DF2": [-0.27, 0.89, 3.9, 5.5, 6.7], "r²SCAN+rVV10": [-0.34, 0.94, 3.4, 5.1, 6.4], "optB88-vdW": [-0.25, 0.87, 4.1, 5.7, 6.9], "RPBE": [0.0, 0.94, 3.4, 5.1, 6.4], "bonds_at_the_saddle": "Pt–F 2.61 Å", "log10_prefactor": 13.4}, {"step": "PtF6* → PtF6(g)", "rev-vdW-DF2": [3.24, 3.24, -16.8, -11.0, -6.9], "r²SCAN+rVV10": [4.02, 4.02, -25.1, -17.8, -12.7], "optB88-vdW": [3.43, 3.43, -18.8, -12.6, -8.3], "RPBE": [2.19, 2.19, -5.6, -1.7, 1.0], "log10_prefactor": 17.5}], "BH3*": [{"step": "BH3* + F* → BH2* + HF*", "note": "Its top isn't a converged saddle, but is held where a learned potential's was.", "rev-vdW-DF2": [-0.64, 0.0, 13.0, 13.1, 13.1], "r²SCAN+rVV10": [-0.51, 0.0, 13.0, 13.1, 13.1], "optB88-vdW": [-0.66, 0.0, 13.0, 13.1, 13.1], "RPBE": [-0.86, 0.0, 13.0, 13.1, 13.1], "log10_prefactor": 13.1}, {"step": "BH3* → BH2* + H*", "values": "as above"}, {"step": "BH3* → BH3(g)", "rev-vdW-DF2": [2.38, 2.38, -9.1, -4.6, -1.5], "r²SCAN+rVV10": [2.82, 2.82, -13.8, -8.5, -4.8], "optB88-vdW": [2.08, 2.08, -5.9, -2.0, 0.8], "RPBE": [1.69, 1.69, -1.7, 1.5, 3.7], "log10_prefactor": 16.3}]}, "the_precursor_alone": {"about": "One dose and purge of the precursor on the clean face at 400 °C, in rev-vdW-DF2's simulation.", "gases_given_off_less_taken_up_per_nm2": {"PtF6(g)": -9.5, "PtF4(g)": 8.7, "PtF5(g)": 1.8, "F2(g)": 0.99, "F(g)": 0.069}, "left_on_each_nm2": {"PtF3*": 2.5, "F*": 1.5, "PtF4*": 0.61, "PtF*": 0.083}, "doubt": "For its gases to leave at 400 °C, the model's crowding has to weaken their binding: F2's by at least 1.7 eV. On a real face they may stay, or react in another way.", "one_of_its_routes": "1/4 Pt(s) + PtF6(g) → PtF5(g) + 1/4 PtF4(g)", "steps": [{"step": "PtF6(g) → PtF6*", "values": "as above"}, {"step": "PtF6* → PtF5* + F*", "values": "as above"}, {"step": "PtF5* → PtF5(g)", "rev-vdW-DF2": [3.57, 3.57, -19.2, -12.8, -8.3], "r²SCAN+rVV10": [4.24, 4.24, -26.5, -18.8, -13.4], "optB88-vdW": [3.69, 3.69, -20.6, -13.9, -9.3], "RPBE": [2.23, 2.23, -5.0, -1.1, 1.7], "log10_prefactor": 18.6}, {"step": "Pt(s) → Pt*", "times": "1/4", "reaction_energy_eV": {"rev-vdW-DF2": 1.16, "r²SCAN+rVV10": 1.13, "optB88-vdW": 1.11, "RPBE": 1.03}}, {"step": "Pt* + F* → PtF*", "times": "1/4", "rev-vdW-DF2": [-0.92, 0.17, 10.7, 11.0, 11.2], "r²SCAN+rVV10": [-0.82, 0.13, 11.1, 11.4, 11.5], "optB88-vdW": [-0.91, 0.17, 10.7, 11.0, 11.2], "RPBE": [-1.07, 0.26, 9.8, 10.3, 10.6], "bonds_at_the_saddle": "Pt–F 4.72 Å", "log10_prefactor": 12.5}, {"step": "PtF* + F* → PtF2*", "times": "1/4", "rev-vdW-DF2": [0.01, 0.29, 9.1, 9.6, 10.0], "r²SCAN+rVV10": [-0.13, 0.33, 8.7, 9.3, 9.7], "optB88-vdW": [-0.04, 0.26, 9.4, 9.9, 10.2], "RPBE": [0.24, 0.31, 8.9, 9.5, 9.9], "bonds_at_the_saddle": "Pt–F 2.04 Å", "log10_prefactor": 12.2}, {"step": "PtF2* + F* → PtF3*", "times": "1/4", "rev-vdW-DF2": [-0.32, 0.6, 6.1, 7.2, 8.0], "r²SCAN+rVV10": [-0.26, 0.61, 6.0, 7.1, 7.9], "optB88-vdW": [-0.32, 0.59, 6.2, 7.3, 8.0], "RPBE": [-0.42, 0.71, 4.9, 6.2, 7.2], "bonds_at_the_saddle": "Pt–F 2.33 Å", "log10_prefactor": 12.5}, {"step": "PtF3* + F* → PtF4*", "times": "1/4", "rev-vdW-DF2": [0.02, 0.65, 5.4, 6.6, 7.4], "r²SCAN+rVV10": [-0.02, 0.63, 5.6, 6.8, 7.6], "optB88-vdW": [-0.05, 0.64, 5.6, 6.7, 7.6], "RPBE": [0.09, 0.77, 4.1, 5.5, 6.6], "bonds_at_the_saddle": "Pt–F 2.40 Å", "log10_prefactor": 12.3}, {"step": "PtF4* → PtF4(g)", "times": "1/4", "rev-vdW-DF2": [2.74, 2.74, -11.7, -6.8, -3.4], "r²SCAN+rVV10": [3.36, 3.36, -18.2, -12.2, -7.9], "optB88-vdW": [2.87, 2.87, -13.0, -7.9, -4.3], "RPBE": [1.48, 1.48, 1.7, 4.3, 6.1], "log10_prefactor": 17.3}]}, "by_thermodynamics": {"about": "Each reactant's most favourable overall reaction by itself or with the film, whatever its rate, among the calculated solids and this network's gases, by rev-vdW-DF2's free energy at 300 °C.", "PtF6": {"reaction": "1/2 Pt(s) + PtF6(g) → 3/2 PtF4(s)", "electronic energy, and free energy at 200, 300 and 400 °C with each gas at 1 bar, in eV": {"rev-vdW-DF2": [-2.08, -0.97, -0.75, -0.54], "r²SCAN+rVV10": [-2.85, -1.74, -1.52, -1.31], "optB88-vdW": [-2.51, -1.4, -1.18, -0.97], "RPBE": [-0.98, 0.13, 0.35, 0.56]}, "agreement": "The functionals disagree on the sign at 300 °C, where they differ by up to 1.87 eV, or 197% of its mean size."}, "B2H6": {"reaction": "4 Pt(s) + B2H6(g) → 2 Pt2B(s) + 3 H2(g)", "electronic energy, and free energy at 200, 300 and 400 °C with each gas at 1 bar, in eV": {"rev-vdW-DF2": [-1.13, -2.63, -2.86, -3.1], "r²SCAN+rVV10": [-1.05, -2.54, -2.77, -3.01], "optB88-vdW": [-0.87, -2.36, -2.59, -2.84], "RPBE": [-0.84, -2.33, -2.56, -2.81]}, "agreement": "The functionals agree on the sign at 300 °C, where they differ by up to 0.30 eV, or 11% of its mean size."}}, "decomposition_in_the_gas": {"method": "Single points in Gaussian bases in our DFT code, on PBE0-D3(BJ) structures, for the single steps that a search with the learned potential OrbMol-v2 found likeliest. Saddles have transition-state theory's rates, and bonds that break without one a ceiling, from rejoining at every collision. The rates are for 10 Pa of the vapour in 100 Pa of N2, and are forward ones alone, so less is lost where the products rejoin. Surfaces, chains and routes of several steps aren't counted, and can be far faster. Against 5 measured rates of silanes' and aluminium alkyls' eliminations at high pressure, the rates were off by a mean factor of 18.1 in ωB97M-V, 19.8 in PBE0-D3(BJ) and 86.0 in r²SCAN-D4. As free-energy barriers, in ωB97M-V, 8 differences between them of over 0.2 eV (0.68 on average) were 29% off, and 100% had the right sign. So ωB97M-V missed our pass mark (tenfold, with differences under 50% off and 85% right in sign). No transition metal's rate was checked, nor the slowing at low pressure. These rates aren't in the simulation.", "PtF6": {"fastest_at_400_°C": "PtF6 → PtF5 + F", "log10 of a ceiling on the calculated channels' forward rate per second at 200, 300 and 400 °C": {"ωB97M-V": [-3.0, -0.1, 1.7], "PBE0-D3(BJ)": [-5.3, -1.9, 0.3], "r²SCAN-D4": [-11.3, -6.4, -3.2], "ωB97M(2)": [-4.5, -1.3, 0.8], "CCSD(T)": [-3.0, -0.2, 1.7]}}, "B2H6": {"fastest_at_400_°C": "BH3 → BH + H2", "doubts": ["These are the rates of the route through single BH3 alone, and neither the vapour's rate nor a ceiling on it: at 300 °C it's mostly oligomers, which may decompose far faster by themselves.", "The splitting of B2H6 isn't counted as decomposition. In ωB97M-V, under 0.1% of the formula units in 10 Pa are single BH3 at 100 °C, and 12.3% at 400 °C. The total lacks their reactions with each other, and the oligomers' own channels."], "log10 of the calculated channels' forward rate per second at 200, 300 and 400 °C": {"ωB97M-V": [-31.9, -23.5, -17.6], "PBE0-D3(BJ)": [-34.6, -25.7, -19.4], "r²SCAN-D4": [-33.9, -25.1, -19.0], "ωB97M(2)": [-32.9, -24.3, -18.2], "CCSD(T)": [-30.6, -22.4, -16.6]}}}}, "simulated_growth": {"about": "Simulated every 25 °C. Growth is the metal's atoms a nm² in the last cycle, and counts from 0.15. It's unlimited, as in chemical vapour deposition, if it's over 30 or if a dose of the precursor by itself still deposits over a quarter as much after 200 to 1,900 s of it, on the shared steps, which lack any traps or routes that this cycle's add. That deposit may then still be changing, by tenfold or more. What one reactant deposits otherwise is named at about that share, and etching is a net loss of the metal. Such rates assume an endless supply of gas. Self-limited growth needn't be saturated, since the cycle may clear the residues that stop a reactant by itself. A window is where growth is self-limited, the metal's share of the deposit is within 9 at.% of the film's, the precursor doesn't go on depositing with its residues, and no foreign solid is named. One is named only if it's favoured at the end of every dose (in unlimited growth, of the precursor's), among the elements and the incomplete set of compounds, nearly all binary, that were calculated. The face also has to hold over one atom a nm² of each of its foreign elements, even if only in whole ligands, so a solid may be favoured within a window too. Of several, the one that gains most for each of its atoms is named, though another may be more stable. Where the cycles swing, and no solid passes that test in all of them, one that passes it in over half of them is named. All four functionals put every checked deposition from a halide, a carbonyl or RuO4 too far uphill, by about half of its enthalpy's mean size, so a lack of growth, or etching, may be false even where they agree.", "doubt": "Its outcome depends on steps whose tops weren't found. PtF4 or PtF5 leaves as fast as its vapour pressure in the model allows at 50 to 100 °C in rev-vdW-DF2; 175 to 250 °C in r²SCAN+rVV10; 125 to 175 °C in optB88-vdW. That rate is an upper bound, and the pressure can be several powers of ten off, so any etching, onset or end of growth there is unsure. Up to 400 °C the film is etched as PtF4 in only some functionals (150 and 200 to 400 °C in RPBE), so that may be their error. At 150 °C that gas's vapour pressure is about 1e-1 Pa in rev-vdW-DF2, 1e-7 Pa in r²SCAN+rVV10, 1e-4 Pa in optB88-vdW and 1e12 Pa in RPBE. Whether the film grows up to 400 °C in rev-vdW-DF2 is reversed if a metal atom can join or leave the film with one halogen, as at a kink. Near or below the simulated amounts of B*, DFT's layers rebuild the face or react, so their saturation is unsure, and a real face may go on reacting. Whether rev-vdW-DF2 has a window rests on which adsorbates are assumed to crowd each other.", "rev-vdW-DF2": {"outcomes": {"50 to 75 °C": "no growth of Pt, with solid B favoured", "100 °C": "self-limited growth, with solid Pt2B favoured", "125 °C": "self-limited growth", "150 to 225 °C": "no growth of Pt", "250 to 475 °C": "self-limited growth", "500 to 650 °C": "etching"}, "°C": [100, 150, 200, 250, 300, 350, 400], "Pt in a cycle": [4.5, 0.035, 0.045, 0.33, 1.5, 5.1, 8.8], "Pt from the precursor alone": [0, 0, 0, 0, 0, -4.3, -4.1], "at_75_°C_where_the_cycles_give_no_growth": {"left_on_each_nm2": {"BF*": 12, "BH*": 5.8, "PtF3*": 4.5, "B*": 0.75}, "most_limiting_step": "The face is still slowly filling with F, of which the doses remove less than they bring."}}, "r²SCAN+rVV10": {"outcomes": {"50 to 175 °C": "no growth of Pt, with solid B favoured", "200 °C": "self-limited growth, with solid B favoured", "225 to 525 °C": "self-limited growth", "550 to 650 °C": "etching"}, "°C": [100, 150, 200, 250, 300, 350, 400], "Pt in a cycle": [0, 0, 5.1, 8.0, 9.6, 11, 12], "Pt from the precursor alone": [0, 0, 0, 0, 0, -4.1, -4.1], "where_the_layer_swings_from_cycle_to_cycle_so_that_the_last_ones'_mean_is_given": "225 °C", "at_175_°C_where_the_cycles_give_no_growth": {"left_on_each_nm2": {"B*": 22, "PtF3*": 4.6, "BF*": 1.3, "H*": 0.055}, "most_limiting_step": "PtF3* → PtF2* + F*, in the dose and purge of B2H6. Its barrier on the bare face is 0.87 eV. Made ten times faster both ways, it raises the growth a few cycles later from 0.0012 to 5.9, the most of 17 tried that pile up no residue. Over the last 20 of 200 more cycles the mean growth is 5.9 with that haste, and 0.0011 without."}}, "optB88-vdW": {"outcomes": {"50 to 125 °C": "no growth of Pt, with solid B favoured", "150 °C": "self-limited growth, with solid B favoured", "175 to 475 °C": "self-limited growth", "500 to 650 °C": "etching"}, "°C": [100, 150, 200, 250, 300, 350, 400], "Pt in a cycle": [0, 4.5, 0.88, 0.84, 1.5, 5.7, 9.4], "Pt from the precursor alone": [0, 0, 0, 0, -4.0, -4.2, -4.2], "at_125_°C_where_the_cycles_give_no_growth": {"left_on_each_nm2": {"BF*": 14, "B*": 7.5, "PtF3*": 4.5}, "most_limiting_step": "The face is still slowly filling with F, of which the doses remove less than they bring."}}, "RPBE": {"outcomes": {"50 to 125 °C": "no growth of Pt", "150 °C": "etching", "175 °C": "no growth of Pt", "200 to 650 °C": "etching"}, "°C": [100, 150, 200, 250, 300, 350, 400], "Pt in a cycle": [-0.013, -0.88, -0.42, -9.0, -210, -3300, -47000], "Pt from the precursor alone": [0, 0, -0.11, -10, -220, -3400, -47000], "at_175_°C_where_the_cycles_give_no_growth": {"left_on_each_nm2": {"B*": 22}}}, "rev-vdW-DF2, if every adsorbate crowds every other": {"50 to 325 °C": "no growth of Pt, with solid B favoured", "350 to 375 °C": "etching", "400 to 425 °C": "no growth of Pt", "450 to 475 °C": "no growth of Pt, with solid Pt2B favoured", "500 to 650 °C": "no growth of Pt, with solid B favoured"}, "rev-vdW-DF2, if a metal atom can join or leave the film with one halogen, as at a kink": {"50 to 75 °C": "no growth of Pt, with solid B favoured", "100 °C": "self-limited growth, with solid Pt2B favoured", "125 to 650 °C": "etching"}}, "one_simulated_cycle": {"about": "Cycle 3 of rev-vdW-DF2's simulation at 325 °C, on each nm². Only the largest amounts are given.", "doses": [{"dose": "PtF6", "gases_given_off_less_taken_up": {"PtF6(g)": -37, "PtF4(g)": 34, "BF3(g)": 24, "PtF5(g)": 0.12, "F2(g)": 0.064}, "left_after_its_purge": {"PtF3*": 3.1, "PtF4*": 0.92, "F*": 0.54}}, {"dose": "B2H6", "gases_given_off_less_taken_up": {"H2(g)": 33, "BH3(g)": -12, "HF(g)": 9.3, "B2H6(g)": -6.8, "BF3(g)": 1.1, "BH2F(g)": 0.27, "BHF2(g)": 0.22}, "left_after_its_purge": {"B*": 24}}]}, "simulated_window_up_to_400_°C": {"rev-vdW-DF2": "125 and 250 to 400 °C", "r²SCAN+rVV10": "225 to 400 °C", "optB88-vdW": "175 to 400 °C", "RPBE": "none", "agreement": "The functionals disagree on whether there is one.", "rev-vdW-DF2, if every adsorbate crowds every other": "none", "rev-vdW-DF2, if the steps whose tops weren't found have no barrier": "100 to 125 and 250 to 400 °C", "rev-vdW-DF2, if a metal atom can join or leave the film with one halogen, as at a kink": "none", "caveat": "Within rev-vdW-DF2's window, a long dose of the precursor by itself favours solid PtF5. It might go on decomposing on that solid, which the model can't show, so a real window may end far lower.", "solids_within_a_cycle": "At 325 °C rev-vdW-DF2 favours solid B after B2H6, by 2.48 eV an atom. The model keeps such atoms on top, for another dose to remove, so a real film may be less pure, or that solid.", "self-limited growth, without the window's other conditions": {"rev-vdW-DF2": "100 to 125 and 250 to 400 °C", "r²SCAN+rVV10": "200 to 400 °C", "optB88-vdW": "150 to 400 °C", "RPBE": "none"}}}